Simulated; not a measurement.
{"formula": "Zr5Au3S", "space_group": "P6_3/mcm", "property": "relaxed structure and formation energy", "method": {"name": "r²SCAN", "program": "our DFT code", "known_error": "On alloys and other crystals with few anions or none in our tests, it missed measured formation enthalpies by 0.05 eV per atom and volumes by 1.5% on average. Its competing phases and elements may have used any of our builds. Put on one zero, their energies agreed within 0.13 meV per atom in nine of ten, but about one magnetic run in fifty ended in another state."}, "notes": ["A learned potential took the relaxation's first steps, and DFT finished it. No distortion of lower symmetry was looked for, except any that an order of spins or orbitals brings, so the crystal may be unstable against one.", "The values with spin–orbit coupling rest on a further run, with no atom moved and the spins started along c. All the others leave it out. In our tests on six compounds, our DFT code and VASP differed by 0.01 eV per atom on average in the coupling's effect on the formation energy.", "The hull is built from a list of measured and predicted phases of these elements, in the same method. Most of those were relaxed by a learned potential and then loosely by DFT, which in a few left the potential's cell as it was.", "In our tests the cohesive energies of 22 transition metals missed by 0.4 eV per atom on average, and a compound carries its elements' errors in proportion.", "The states at the Fermi level are averaged over about 0.1 eV.", "A label such as Zr1 counts that element's sites, in the structure's order.", "Our list of phases has no other structure of this formula, so none was compared."], "caution": "Some of these results are doubtful; see the notes after them.", "values": {"formation_energy_eV_per_atom": -0.831, "energy_above_hull_meV_per_atom": 0, "cohesive_energy_eV_per_atom": 5.46, "band_gap_eV": 0.0, "states_at_fermi_level_per_eV_per_atom": 0.85, "unenhanced_sommerfeld_coefficient_mJ_per_K2_per_mol_of_atoms": 2.0, "density_g_per_cm3": 10.18, "volume_Å3_per_atom": 19.55, "magnetic_order": "ferromagnetic", "kind_of_order_is_decided_in_this_method": false, "net_moment_μB_per_formula_unit": 0.76, "formation_energy_with_spin_orbit_eV_per_atom": -0.867, "band_gap_with_spin_orbit_eV": 0.0, "dimensions_of_bonding": 3, "is_polar": false, "nearest_neighbours_Å": {"Zr–S": 2.56, "Zr–Zr": 2.81, "Zr–Au": 2.94}, "neighbours": {"Zr1": "8 Zr (2 at 2.81 and 6 at 3.53 Å) and 6 Au at 2.95 Å", "Zr2": "2 S at 2.56 Å (66° apart), 5 Au (1 at 2.94, 2 at 3.00 and 2 at 3.09 Å) and 10 Zr (8 at 3.53 and 2 at 3.72 Å)", "Au": "9 Zr at 2.94 to 3.09 Å and 2 Au at 3.26 Å", "S": "6 Zr at 2.56 Å and 2 S at 2.81 Å"}, "lowest_mixture_of_other_formulas": [{"formula": "Zr3AuS", "space_group": "Cmcm", "share_of_atoms": 0.556, "formation_energy_eV_per_atom": -1.016, "structure_is_from": "OQMD"}, {"formula": "ZrAu", "space_group": "P4/nmm", "share_of_atoms": 0.444, "formation_energy_eV_per_atom": -0.599, "structure_is_by_analogy": true}], "energy_above_that_mixture_meV_per_atom": 0}, "structure": {"cell": {"a": 8.511, "c": 5.611}, "sites": [["Zr", "4d", "1/3", "2/3", 0], ["Zr", "6g", 0.2521, 0, 0.25], ["Au", "6g", 0.5971, 0, 0.25], ["S", "2b", 0, 0, 0]], "relaxed_in": "r²SCAN", "before_relaxation": {"source": "a guess, made by putting other elements into another crystal's structure, and relaxing or resizing it with learned potentials", "space_group": "P6_3/mcm", "cell": {"a": 8.443, "c": 5.724}, "sites": [["Zr", "4d", "1/3", "2/3", 0], ["Zr", "6g", 0.2528, 0, 0.25], ["Au", "6g", 0.5969, 0, 0.25], ["S", "2b", 0, 0, 0]]}}, "notes_on_the_results": {"notes": ["The formation energy is relative to ω-Zr (lower in r²SCAN than its usual form), fcc Au and orthorhombic S₈.", "The relaxed crystal is itself among the listed phases, one built by analogy with a form of Zr₅Sn₃S.", "The magnetic order is undecided, since the lowest states are too close to rank with confidence. DFT often gives a metal weak moments that the real one lacks, so this one's may not be real.", "Its states at the Fermi level have no value with spin–orbit coupling, since the ground state and the further runs with it and without it don't all have the same net moment, which may or may not be the coupling's doing."]}, "run_times": {"relaxation_and_ground_state": ["The learned potential PET-MAD, first guess at the structure, which DFT may not use (18 atoms): 8 s on 4 vCPUs (AMD EPYC).", "Our DFT code, r²SCAN single point, 6 runs (18 atoms): from 22 s (112 k-points, light settings) to 60 s (324 k-points) on 4 vCPUs (Intel Xeon), summing to 4.2 min.", "Our DFT code, r²SCAN single point, 6 runs (spin-polarised): from 16 s (18 atoms, 324 k-points) to 4.7 min (36 atoms, 64 k-points, light settings) on 16 vCPUs, summing to 6.5 min.", "Our DFT code, r²SCAN relaxation, 4 runs (18 atoms): from 13 s (324 k-points, 5 steps) to 78 s (324 k-points, spin-polarised, 4 steps) on 16 vCPUs, summing to 2.1 min.", "Our DFT code, r²SCAN single point with band energies (18 atoms, 324 k-points, bands at 78 k-points, spin-polarised): 37 s on 16 vCPUs (AMD EPYC).", "Our DFT code, r²SCAN single point with density of states (18 atoms, 80 k-points, 640-point k-mesh for the density of states, spin-polarised): 14 s on 16 vCPUs (AMD EPYC).", "Our DFT code, r²SCAN+SOC single point with density of states (18 atoms, 80 k-points, 640-point k-mesh for the density of states): 63 s on 16 vCPUs (AMD EPYC).", "Together these used 3.1 vCPU-hours."]}}